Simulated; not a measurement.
{"formula": "ZnSe", "space_group": "F-43m", "property": "point defect", "of": {"defect": "Se vacancy"}, "method": {"name": "r²SCAN supercell at one k-point, searched from several starting structures in PBEsol, corrected for its size, and set against HSE06's band edges, with the energies of the states that are stable or nearly so from a larger supercell of 128 atoms", "program": "VASP 6.6.1, with our DFT code for the band edges and the permittivity, and pydefect 0.10.1 for the correction", "known_error": "Seven anion vacancies' levels were 0.6 eV from measured ones on average; formation energies were 0.5 eV off for Schottky and Frenkel pairs, nearly all in halides, and a like calculation of neutral oxygen vacancies was 0.8 eV off; those tests had no larger supercell."}, "notes": ["The remaining notes are on the crystal's structure and ground state.", "The gap in r²SCAN is typically 20 to 30% too narrow, by our tests."], "caution": "Some of these results are doubtful; see the notes after them.", "structure": {"cell": {"a": 5.666}, "sites": [["Zn", "4a", 0, 0, 0], ["Se", "4c", 0.25, 0.25, 0.25]], "relaxed_in": "r²SCAN", "starting_structure": "a measured one from the Crystallography Open Database"}, "values": {"host_band_gap_eV": 2.42, "stable_charges": [2, 0, -2], "further_charges_may_be_stable": true, "transition_levels": [{"charges": "+2/0", "above_valence_band_eV": 1.36, "below_conduction_band_eV": 1.06}, {"charges": "0/-2", "above_valence_band_eV": 2.28, "below_conduction_band_eV": 0.13}], "formation_energy_with_fermi_level_at_valence_band_top_eV": {"+2": -0.47, "0": 2.25, "-1": 4.63, "-2": 6.82, "-3": 10.22}, "formation_energy_with_fermi_level_in_mid_gap_eV": 1.95, "growth_for_these_energies": {"favours_the_defect": "most", "chemical_potentials_from_elements_at_0_K_eV": {"Se": -1.7}, "in_equilibrium_with": ["elemental Zn"]}, "opposite_growth": {"chemical_potentials_from_elements_at_0_K_eV": {"Se": 0.0}, "in_equilibrium_with": ["elemental Se"], "adds_to_formation_energy_eV": 1.7}}, "ground_state": {"method": "r²SCAN", "program": "our DFT code", "energy_above_hull_meV_per_atom": 0, "magnetic_order": "none"}, "notes_on_the_results": {"notes": ["Charges from +2 to −4 were calculated, in a supercell of 54 atoms whose images lie 12.0 Å apart. There, at one mean-value k-point, away from Γ, VASP relaxed 23 defect structures with PBEsol, and then, with r²SCAN, the best at each charge that the defect held. A relaxation stops, often at its first step in the second functional, once it is predicted to gain under 4 meV more in the first or 8 meV in the second, and that gain is counted. One that runs out of steps may have up to 50 meV left. The size correction (after Kumagai and Oba) uses a static permittivity of 9.5.", "Aligned by the mean electrostatic potential, HSE06's valence-band top lies 0.33 eV below r²SCAN's, and its conduction-band bottom 0.22 eV above r²SCAN's, whose gap is 1.86 eV with the supercell's settings. Unless it is said below, a deep level stays put while those edges move, so its depth changes by that edge's shift.", "With r²SCAN, VASP also relaxed the states that are stable or nearly so in a larger supercell, of 128 atoms whose images lie 16.0 Å apart, and corrected them likewise. That changed their energies by −0.02 eV at +2, +0.04 eV at +1, +0.08 eV at +1 with the electron trapped, +0.02 eV at 0, −0.07 eV at −1 and 0.00 eV at −2. The results include those changes, while the structures, the relaxation that follows a capture and any other state's energy are the first cell's. Counting from the valence-band top, the first cell alone gave (+2/0) at 1.34 eV; (0/−2) at 2.30 eV.", "The level (+2/0) takes more than one electron at once (negative U), and there the charge +1 lies 0.39 eV higher with its electron self-trapped (and its self-interaction taken out). The level (0/−2) takes more than one electron at once, but there the charge −1 lies 0.09 eV higher, so near that a negative U isn't shown.", "At a charge of +2, its 4 nearest Zn (at first 2.45 Å away) move about 0.6 Å outwards. At a charge of 0, its 4 nearest Zn (at first 2.45 Å away) move by up to 0.5 Å outwards and 0.6 Å inwards. At a charge of −2, one Zn atom nearby moves 1.3 Å towards the site, and then has 1 Zn at 2.41 Å and 2 Se at 2.64 to 2.71 Å, while one other Zn atom moves 1.0 Å towards the site.", "The following capture's numbers are only for information, and aren't settled, since one of its two states is never stable. At a charge of +1 the defect can capture a hole from the valence-band top, which frees 1.75 eV. The atoms then move, by 7.2 amu^½ Å in mass-weighted distance, and give 1.07 eV to phonons, so the emission peaks at 0.68 eV. Of that relaxation, 0.13 eV is the correction for the cell's size, mostly for the ions' polarisation beyond it. The motion and its forces are only those within the cell. By the forces that set off that motion, the phonons' mean energy is 15 meV, and so the Huang–Rhys factor is 72. That makes the band 0.29 eV wide at half its height in the cold, and 0.56 eV at 300 K. The two states' parabolas cross 0.11 eV up, which is the classical barrier to capture without light. Any error in HSE06's gap passes into these energies. This capture is at the level (+2/+1), 1.75 eV above the valence-band top and 0.67 eV below the conduction-band bottom. That isn't among the levels above, since the state at a charge of +1 misses being stable by 0.39 eV where it comes nearest. In that state the electron traps itself. 33% of its orbital is on one Zn, with 22% in all on three Se nearby. The Zn's 3 bonds to Se, of 2.37 Å, lengthen by 0.13 Å. The Zn moves 0.78 Å relative to those neighbours.", "That near the conduction-band bottom, and at so high a charge, (0/−2) may not lie in the gap at all, given the error of the correction for the cell's size.", "With the Fermi level at the valence-band top, the formation energy is 1.28 eV at a charge of +1 and 13.65 eV at −4. By these runs those charges are never stable, and in a larger cell the defect may not keep −4.", "With the Fermi level less than 0.23 eV above the valence-band top its energy is below zero, so it would form until it had pushed the Fermi level back.", "At a charge of −3, where it isn't stable, the last carriers may be the band's own, which only so small a cell holds near the defect. The size correction reaches 2.0 eV in the first supercell, so the energy at a charge of −3 is less sure. The level (0/−2) lies inside r²SCAN's own conduction band, and would leave the gap if it moved with that edge to HSE06's. Only the nearest neighbours are listed, so longer bonds may be left out. HSE06 often makes so wide a gap too narrow, by a few tenths of an eV or, in the widest, by over 2 eV, so levels may lie further from one edge or both than is given, and one just inside the true gap may be missed. The edges' error also passes into the formation energies of charged states, and of those with a shallow or localised carrier."]}, "run_times": {"this_property": ["Our DFT code, r²SCAN single point (2 atoms, 6×6×6 k-mesh): 4 s on 4 vCPUs (Intel Xeon).", "Our DFT code, HSE06 single point (2 atoms, 6×6×6 k-mesh): 4 s on 16 vCPUs (Intel Xeon).", "Our DFT code, r²SCAN single point with band energies (2 atoms, 7×7×7 k-mesh, bands at 4 k-points): 4 s on 4 vCPUs (Intel Xeon).", "Our DFT code, r²SCAN DFPT Γ-point phonons, permittivity and Born charges with their ground state (2 atoms, 7×7×7 k-mesh, 10×10×10 k-mesh for the density and further k-points of its own for the field's response): 21 s on 4 vCPUs (Intel Xeon).", "pydefect, finite-size charge corrections, 33 runs: 1 to 3 s each on 4 vCPUs (AMD EPYC), summing to 65 s.", "Its runs, timed or not, include those on the perfect crystal, and any on an element, but not those behind its hull of competing phases."]}}